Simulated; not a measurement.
{"formula": "MgSeO3·2H2O", "space_group": "P2_1/c", "property": "electronic permittivity and Born charges", "method": {"name": "HSE06 perturbation theory, with the ions held, on the structure from r²SCAN", "program": "dft", "known_error": "In our tests of HSE06 on 19 crystals without moments, the electronic permittivity was typically 2% from the measured one, and at worst 35% too low, but no tested crystal was molecular or hydrogen-bonded."}, "notes": ["The indices and the reflectance, at normal incidence, hold well below the gap and above the vibrations, and the polarisability is by Clausius and Mossotti's relation. A single permittivity is a mean over directions, and the single index and the reflectance follow from the mean electronic permittivity. The principal indices are listed lowest first, and the birefringence is their spread.", "Tensors have x along a and y in the plane of a and b, and a Born tensor is that of the atom at its site's listed position, with a row for each direction of the field. An element's sites are numbered in the structure's order.", "The structure's stability wasn't tested in HSE06.", "The remaining notes are on the crystal's structure and ground state.", "The gap in r²SCAN is typically 20 to 30% too narrow, by our tests."], "structure": {"cell": {"a": 6.476, "b": 8.741, "c": 9.217, "beta": 125.24}, "sites": [["Mg", "4e", 0.1669, 0.1384, 0.0166], ["H", "4e", 0.0764, 0.1291, 0.6416], ["H", "4e", 0.298, 0.0688, 0.6294], ["H", "4e", 0.3137, -0.017, 0.2998], ["H", "4e", 0.435, 0.147, 0.3742], ["Se", "4e", 0.2336, 0.6538, 0.337], ["O", "4e", 0.0908, 0.6715, 0.7632], ["O", "4e", 0.136, 0.5942, 0.4652], ["O", "4e", 0.1607, 0.1422, 0.5818], ["O", "4e", 0.4116, 0.0645, 0.292], ["O", "4e", 0.4622, 0.2014, 0.0044]], "relaxed_in": "r²SCAN", "starting_structure": "a measured one from the Crystallography Open Database"}, "values": {"electronic_permittivity": 2.62, "refractive_index": 1.62, "principal_refractive_indices": [1.581, 1.632, 1.642], "birefringence": 0.061, "reflectance_below_the_gap": 0.056, "electronic_polarisability_Å3_per_formula_unit": 8.91, "electronic_permittivity_tensor": [[2.68, 0, 0.06], [0, 2.66, 0], [0.06, 0, 2.52]], "born_charges_e": [{"site": "Mg", "mean": 2.24, "tensor": [[2.45, -0.02, 0.02], [-0.12, 2.09, -0.18], [0.01, 0.1, 2.17]]}, {"site": "H1", "mean": 0.62, "tensor": [[1.01, -0.12, -0.27], [-0.29, 0.44, 0.13], [-0.14, 0.04, 0.42]]}, {"site": "H2", "mean": 0.56, "tensor": [[0.68, -0.15, 0.09], [-0.18, 0.61, -0.08], [0.09, -0.07, 0.39]]}, {"site": "H3", "mean": 0.61, "tensor": [[0.58, 0.36, 0.1], [0.41, 0.89, 0.04], [0.03, -0.06, 0.35]]}, {"site": "H4", "mean": 0.65, "tensor": [[0.27, -0.03, 0.03], [-0.19, 0.93, 0.47], [-0.13, 0.54, 0.75]]}, {"site": "Se", "mean": 2.45, "tensor": [[2.69, 0.17, 0.28], [0.24, 2.38, -0.62], [0.34, -0.57, 2.27]]}, {"site": "O1", "mean": -1.63, "tensor": [[-1.41, -0.27, -0.05], [-0.35, -2.11, -0.31], [-0.24, -0.77, -1.38]]}, {"site": "O2", "mean": -1.6, "tensor": [[-2.08, -0.25, 0.65], [-0.63, -1.45, 0.46], [0.47, 0.19, -1.28]]}, {"site": "O3", "mean": -1.13, "tensor": [[-1.33, 0.03, 0.1], [0.17, -1.08, 0], [0.02, 0.06, -0.97]]}, {"site": "O4", "mean": -1.22, "tensor": [[-1.04, -0.09, -0.12], [-0.02, -1.45, -0.15], [0.01, -0.15, -1.16]]}, {"site": "O5", "mean": -1.54, "tensor": [[-1.82, 0.18, -0.83], [-0.07, -1.24, 0.24], [-0.47, 0.39, -1.56]]}]}, "ground_state": {"method": "r²SCAN", "program": "dft", "energy_above_hull_meV_per_atom": 0, "magnetic_order": "none"}, "run_times": {"this_property": ["HSE06 single point (44 atoms, 8 k-points): 23 s on 16 vCPUs (Intel Xeon).", "HSE06 DFPT permittivity and Born charges with their ground state (44 atoms, 8 k-points, further k-points of its own for the field's response): 3.3 min on 16 vCPUs (Intel Xeon).", "Together these used 59 vCPU-minutes."]}}